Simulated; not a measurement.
{"formula": "NiCuAl2", "space_group": "Fm-3m", "property": "plasma frequency and Fermi velocity", "method": {"name": "r²SCAN", "program": "The DFT code and BoltzTraP2 26.3.1", "known_error": "In our tests on 28 metals, its plasma frequencies missed the measured ones by 13% in the median and were mostly too high, most of all in the magnets Fe and FeSn, at 1.7 and 2.6 times the measured."}, "notes": ["BoltzTraP2 interpolated the bands from 328 irreducible k-points. The sums over the Fermi surface are at 300 K, without spin–orbit coupling. The plasma frequency is Drude's, unscreened. All electrons are taken to have one mean free path λ, which isn't calculated. Correlations that make electrons heavier are left out."], "values": {"plasma_frequency_eV": 7.23, "rms_fermi_velocity_1e5_m_per_s": 10.4, "resistivity_times_mean_free_path_1e-16_ohm_m2": 9.86}, "structure": {"cell": {"a": 5.809}, "sites": [["Ni", "4a", 0, 0, 0], ["Cu", "4b", 0.5, 0.5, 0.5], ["Al", "8c", 0.25, 0.25, 0.25]], "relaxed_in": "r²SCAN", "starting_structure": "a calculated one from the Alexandria database"}, "ground_state": {"method": "r²SCAN", "program": "dft", "energy_above_hull_meV_per_atom": 24, "magnetic_order": "none"}, "notes_on_the_results": {"notes": ["On their own k-mesh, these sums have 0.22 states per eV and atom at the Fermi level."]}, "run_times": {"this_property": ["r²SCAN single point with band energies, 5 runs (4 atoms, 1,024 k-points): from 10 s (bands at 56 k-points) to 14 s (bands at 320 k-points) on 4 vCPUs (Intel Xeon), summing to 59 s.", "BoltzTraP2, band interpolation and Boltzmann transport, 3 runs (4 atoms, 3 bands): from 7 s (56 irreducible k-points) to 9 s (328 irreducible k-points) on 4 vCPUs (Intel Xeon), summing to 24 s.", "Together these used 5.5 vCPU-minutes."]}}